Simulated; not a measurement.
{"formula": "Ni3In2S2", "space_group": "R-3m", "property": "plasma frequency and Fermi velocity", "method": {"name": "r²SCAN", "program": "The DFT code and BoltzTraP2 26.3.1", "known_error": "In our tests on 28 metals, its plasma frequencies missed the measured ones by 13% in the median and were mostly too high, most of all in the magnets Fe and FeSn, at 1.7 and 2.6 times the measured."}, "notes": ["BoltzTraP2 interpolated the bands from 1313 irreducible k-points. The sums over the Fermi surface are at 300 K, without spin–orbit coupling. The plasma frequency is Drude's, unscreened. All electrons are taken to have one mean free path λ, which isn't calculated. Correlations that make electrons heavier are left out."], "caution": "Some of these results are doubtful; see the notes after them.", "values": {"plasma_frequency_eV": 3.13, "rms_fermi_velocity_1e5_m_per_s": 3.82, "resistivity_times_mean_free_path_1e-16_ohm_m2": 20.4, "lowest_plasma_frequency_eV": 2.28, "highest_plasma_frequency_eV": 3.48, "resistivity_times_mean_free_path_along_best_axis_1e-16_ohm_m2": 16.7, "resistivity_times_mean_free_path_along_worst_axis_1e-16_ohm_m2": 37.2}, "structure": {"cell": {"a": 5.375, "c": 13.487}, "sites": [["Ni", "9d", 0.5, 0, 0.5], ["In", "3a", 0, 0, 0], ["In", "3b", 0, 0, 0.5], ["S", "6c", 0, 0, 0.2769]], "relaxed_in": "r²SCAN", "starting_structure": "a calculated one from the Materials Project"}, "ground_state": {"method": "r²SCAN", "program": "dft", "energy_above_hull_meV_per_atom": 0, "magnetic_order": "none"}, "notes_on_the_results": {"notes": ["The plasma frequency is 3.48 eV in the ab plane and 2.28 along c, with a root mean square of 3.13.", "The resistivity times λ is 16.7 × 10⁻¹⁶ Ω m² in the ab plane and 37.2 along c, with a harmonic mean of 20.4.", "These figures aren't quite converged: between the two densest k-meshes that were used, the lowest, the middle and the highest plasma frequency differ by 0.13, 0.11 and 0.11 eV, and their root mean square by 4%."]}, "run_times": {"this_property": ["r²SCAN single point with band energies, 2 runs (7 atoms, 432 k-points): 10 s (bands at 189 k-points) and 16 s (bands at 85 k-points) on 4 vCPUs.", "r²SCAN single point with band energies, 5 runs (7 atoms, 432 k-points): from 6 s (bands at 320 k-points) to 19 s (bands at 1,313 k-points) on 16 vCPUs (AMD EPYC), summing to 66 s.", "BoltzTraP2, band interpolation and Boltzmann transport, 4 runs (7 atoms, 4 bands): from 2 s (85 irreducible k-points) to 7 s (1,313 irreducible k-points) on 4 vCPUs (AMD EPYC), summing to 14 s.", "Together these used 20 vCPU-minutes."]}}